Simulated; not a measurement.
{"material": "amorphous SiO₂/largely crystalline HfO₂ with an oxide layer of Mo, at 10.9×10¹⁴ cations/cm²", "family": "thinner and thicker dipole layers between amorphous silica and largely crystalline hafnia", "design": {"dopant": "Mo", "codopant": null, "share": 50, "cations": 12}, "added_cations_1e14_per_cm2": {"Mo": 10.88}, "method": "Learned potentials made this structure. NEP89 quenched the two films, and PET-MAD relaxed them, and then, with every mass set to 25 u, melted the middle of the stack at 5000 K, held it at 3200 K for 4.5 ps, cooled it to 1400 K in 9 ps and then to 100 K, and relaxed it. r²SCAN at 500 eV (PAW, Γ point, dipole correction) then relaxed it for up to 12 steps, towards 0.12 eV/Å. Atoms tagged 0 stayed where the potentials put them, and those tagged 2 moved as one body. The undoped stacks' and crystalline oxides' values were calculated beforehand in the DFT code, with the same PAW files. A threshold shift is the vacuum step of a blank, which is the same stack with a layer of HfO₂, less this stack's. The blank's layer has as many cations as this one. What HSE06 adds to the blank is taken from a blank with eight. No cell was tested for whether bonds still join the silica to the hafnia.", "check_against_measurements": "At this dose the method failed its check. With La, Al and Y, mean shifts from the blank were 0.37 V off, where predicting no shift gives 0.29, though the three came out in the measured order. From the stack with no layer, which wasn't the check's zero, they were 0.20 V off. The measured values were interpolated or scaled from other doses, and the other elements and quantities are unchecked at this one. No measured shift was compared for Mo.", "limits": "There is no silicon channel, gate metal or fixed charge, and the layer was put at the interface by hand. The potentials have no explicit long-range electrostatics. PET-MAD's energies favour large dipoles more than r²SCAN's do, so it probably exaggerates differences between layers. The slab's free faces can set its gap. The melt's height is fixed by an assumed volume for each oxide, which the added thickness mostly repeats.", "note": "This is one small glass. Its step scatters from glass to glass by 0.6 to 1.2 V, depending on the layer, so only the mean of many is a prediction. A state's shares are as the DFT code divides it among the atoms, and another division would give other shares.", "zero_of_the_shifts": "The blank only adds HfO₂ to HfO₂, which should shift nothing, yet its vacuum step lies 0.41 ± 0.05 V from that of the stack with no layer, for an unknown cause. So the zero of these shifts is unsure by about that much, and those from the blank were mostly more negative than the measured ones.", "threshold_shift_of_all_cells_V": {"mean": -0.455, "standard_error": 0.092, "cells": 126, "mean_from_the_stack_with_no_layer": -0.041}, "r2SCAN": {"vacuum_step_hafnia_less_silica_eV": -3.642, "slab_gap_eV": 0.673, "highest_filled_state_shares": {"O": 0.94, "Si": 0.05, "Hf": 0.0, "Mo": 0.0}, "lowest_empty_state_shares": {"O": 0.36, "Si": 0.0, "Hf": 0.04, "Mo": 0.59}, "threshold_shift_V": 1.391, "largest_force_left_eV_per_angstrom": 0.101, "dopants": {"Mo": {"effective_coordination_number": 3.7, "oxygen_bond_angstrom": 1.782, "share_of_its_oxygens_on_Si": 0.07, "share_of_its_oxygens_on_Hf": 0.39}}, "Si_O_Si_bridges": 47, "oxygens_on_one_Si": 3, "O_O_bonds": 0}, "structure_from_the_learned_potentials": {"cell_angstrom": [10.5, 10.5, 33.0], "elements": "O O O O O Si Si Si Si O Si Si O O O O O O O O Si Si O O Si Si O O O O Si O O Si Si O O Si O O Si Si Si Si O Si O O O O O O Si Si O O O Si O O O O O Si O O O O O Si O O Hf O Hf Hf Hf Hf O O O O O O O O O O O Hf O O O O O O O O O O O O O O Hf Hf Hf O O O O O Hf Hf Hf O O O O O Hf Hf Hf Hf Hf Hf O Hf O Hf Hf O O O O O Hf Hf O O Hf O O O O O O O O O O Mo O O Mo O O Mo Mo Mo O O O O Mo Mo O Mo O O O O O O O O O O O O Mo O Mo O O Mo O O O O O Mo", "tags": "011010011110010011100101011000111100001111111011100001110000000000111001221111211121211221222121121212211212212121211212122122221122111121222112111111111111111111111111111111111111111111111111", "positions_angstrom": [[1.5, 6.109, 8.678], [10.065, 2.356, 11.393], [0.061, 10.099, 11.749], [9.453, 1.032, 5.351], [10.088, 7.609, 12.527], [4.208, 8.184, 6.356], [9.647, 2.476, 6.146], [9.13, 6.34, 12.808], [0.516, 8.514, 11.54], [3.698, 9.422, 10.486], [7.158, 4.508, 9.604], [3.072, 6.487, 8.544], [7.533, 4.379, 8.047], [9.71, 4.925, 12.303], [8.498, 3.562, 5.732], [2.8, 2.696, 7.67], [2.199, 1.629, 9.947], [1.068, 4.03, 10.586], [6.703, 6.024, 10.085], [9.347, 2.106, 7.709], [7.524, 4.675, 6.461], [9.886, 4.114, 10.858], [7.769, 8.031, 7.789], [3.604, 3.441, 11.216], [6.704, 9.218, 7.819], [0.072, 6.724, 9.048], [7.756, 4.953, 16.157], [3.265, 4.152, 5.586], [8.193, 6.123, 6.076], [9.105, 8.671, 5.549], [2.1, 2.876, 10.999], [3.436, 2.192, 14.872], [9.083, 0.487, 9.837], [6.557, 1.061, 12.353], [9.963, 10.041, 5.862], [0.976, 9.902, 5.343], [5.645, 8.907, 6.634], [2.952, 1.328, 8.534], [5.807, 0.356, 11.118], [8.906, 2.819, 15.047], [6.19, 6.409, 11.607], [3.576, 7.943, 11.138], [9.514, 0.847, 11.356], [5.19, 3.648, 11.411], [9.759, 5.547, 9.78], [2.338, 2.895, 6.113], [8.139, 0.794, 12.271], [3.548, 6.733, 10.06], [5.825, 3.611, 9.922], [3.351, 7.867, 7.709], [0.69, 3.065, 5.981], [9.98, 10.101, 7.484], [4.397, 5.188, 6.224], [4.98, 10.202, 9.921], [5.922, 9.108, 9.218], [5.472, 5.056, 12.159], [5.934, 4.643, 6.021], [2.359, 10.478, 5.958], [3.961, 5.355, 7.792], [3.424, 9.337, 5.536], [2.252, 0.192, 7.59], [2.692, 1.472, 5.363], [4.458, 0.77, 8.798], [8.807, 7.499, 6.682], [10.143, 7.243, 7.546], [4.354, 6.725, 5.609], [0.211, 8.049, 10.006], [8.309, 3.752, 10.445], [5.938, 2.56, 12.367], [9.003, 0.622, 8.266], [7.481, 0.161, 7.836], [2.098, 8.092, 11.862], [3.97, 4.981, 27.228], [5.12, 3.23, 27.653], [8.258, 8.567, 23.558], [5.671, 3.205, 22.328], [0.302, 6.748, 22.204], [0.479, 10.245, 22.466], [10.37, 3.24, 27.657], [8.922, 3.155, 20.676], [5.756, 9.223, 17.738], [1.556, 3.265, 23.927], [2.678, 3.238, 27.604], [9.87, 5.002, 22.085], [5.44, 4.982, 25.839], [9.421, 3.126, 23.633], [9.456, 10.18, 23.938], [5.439, 8.483, 25.837], [10.366, 10.239, 27.652], [5.609, 10.371, 22.298], [7.924, 10.237, 27.603], [7.966, 8.487, 25.645], [5.441, 1.485, 25.834], [1.787, 8.655, 22.002], [2.675, 10.235, 27.6], [9.67, 1.207, 22.003], [1.821, 4.678, 21.716], [2.719, 1.49, 25.645], [4.802, 8.437, 22.28], [2.717, 8.489, 25.64], [2.62, 7.021, 20.375], [5.117, 10.234, 27.65], [5.115, 6.732, 27.652], [4.454, 1.56, 22.07], [2.993, 5.034, 19.969], [1.305, 10.24, 26.127], [3.031, 1.55, 23.565], [7.968, 4.986, 25.648], [10.366, 6.736, 27.653], [4.12, 10.274, 23.757], [7.923, 6.74, 27.603], [4.064, 6.609, 23.652], [6.559, 3.234, 26.128], [8.302, 1.411, 23.559], [1.308, 3.24, 26.129], [1.665, 10.215, 24.07], [6.708, 7.064, 23.762], [7.97, 1.489, 25.646], [6.844, 10.231, 23.991], [7.927, 3.237, 27.604], [2.88, 4.898, 23.482], [3.968, 8.483, 27.226], [9.218, 8.487, 27.231], [8.415, 4.892, 23.558], [6.554, 6.734, 26.128], [9.221, 4.986, 27.232], [2.674, 6.739, 27.596], [3.973, 1.483, 27.228], [1.554, 6.661, 23.842], [0.244, 3.05, 21.989], [6.556, 10.235, 26.127], [0.189, 8.489, 25.841], [4.147, 3.344, 23.755], [6.901, 3.163, 24.005], [0.196, 7.081, 20.069], [4.402, 5.023, 21.758], [9.222, 1.489, 27.232], [3.127, 8.488, 23.545], [0.191, 1.492, 25.841], [2.719, 4.984, 25.643], [1.304, 6.738, 26.124], [8.759, 5.327, 19.336], [10.114, 4.18, 17.252], [0.189, 4.988, 25.839], [1.822, 2.33, 12.552], [6.847, 5.028, 22.317], [9.68, 6.753, 17.171], [0.838, 3.99, 14.787], [6.461, 7.179, 14.71], [8.342, 8.3, 19.202], [7.606, 6.711, 12.368], [9.315, 4.324, 15.648], [4.281, 1.216, 17.998], [9.689, 8.522, 22.012], [10.16, 5.807, 18.549], [4.046, 10.014, 15.834], [4.142, 7.139, 16.323], [4.253, 0.51, 14.476], [2.141, 1.778, 19.055], [4.968, 7.226, 17.762], [7.789, 2.709, 18.174], [4.41, 5.79, 18.698], [0.728, 2.328, 19.933], [5.053, 7.597, 11.835], [7.625, 2.383, 19.811], [1.749, 8.456, 19.635], [8.142, 0.475, 19.661], [4.606, 10.174, 18.693], [1.678, 1.419, 22.108], [0.187, 9.732, 20.15], [1.318, 8.221, 18.04], [3.277, 10.38, 13.262], [0.724, 1.183, 14.827], [3.74, 8.44, 18.829], [6.98, 1.53, 22.019], [5.453, 10.445, 20.205], [2.584, 10.407, 19.491], [3.292, 3.049, 19.61], [6.09, 3.201, 20.272], [5.992, 0.471, 13.805], [1.646, 2.483, 14.336], [8.367, 8.658, 15.806], [5.562, 6.559, 22.27], [7.454, 9.284, 21.71], [9.305, 6.772, 23.716], [8.783, 9.44, 20.321], [6.029, 7.006, 20.716], [1.714, 1.956, 17.439], [1.397, 5.07, 18.852], [9.118, 6.118, 14.477], [6.695, 6.89, 17.408], [7.775, 7.083, 15.752]]}, "structure_after_r2SCAN": {"cell_angstrom": [10.5, 10.5, 33.0], "elements": "O O O O O Si Si Si Si O Si Si O O O O O O O O Si Si O O Si Si O O O O Si O O Si Si O O Si O O Si Si Si Si O Si O O O O O O Si Si O O O Si O O O O O Si O O O O O Si O O Hf O Hf Hf Hf Hf O O O O O O O O O O O Hf O O O O O O O O O O O O O O Hf Hf Hf O O O O O Hf Hf Hf O O O O O Hf Hf Hf Hf Hf Hf O Hf O Hf Hf O O O O O Hf Hf O O Hf O O O O O O O O O O Mo O O Mo O O Mo Mo Mo O O O O Mo Mo O Mo O O O O O O O O O O O O Mo O Mo O O Mo O O O O O Mo", "tags": "011010011110010011100101011000111100001111111011100001110000000000111001221111211121211221222121121212211212212121211212122122221122111121222112111111111111111111111111111111111111111111111111", "positions_angstrom": [[1.5, 6.109, 8.678], [10.05, 2.36, 11.454], [0.068, 10.106, 11.755], [9.453, 1.032, 5.351], [10.088, 7.617, 12.484], [4.208, 8.184, 6.356], [9.647, 2.476, 6.146], [9.145, 6.354, 12.774], [0.531, 8.533, 11.508], [3.703, 9.415, 10.498], [7.168, 4.497, 9.601], [3.072, 6.487, 8.544], [7.533, 4.379, 8.047], [9.701, 4.905, 12.354], [8.498, 3.562, 5.732], [2.8, 2.696, 7.67], [2.203, 1.619, 9.953], [1.082, 4.015, 10.641], [6.716, 6.012, 10.099], [9.347, 2.106, 7.709], [7.524, 4.675, 6.461], [9.898, 4.12, 10.88], [7.769, 8.031, 7.789], [3.624, 3.402, 11.271], [6.704, 9.218, 7.819], [0.081, 6.74, 9.045], [7.872, 5.023, 16.135], [3.265, 4.152, 5.586], [8.193, 6.123, 6.076], [9.105, 8.671, 5.549], [2.124, 2.855, 10.997], [3.403, 2.072, 14.917], [9.093, 0.503, 9.843], [6.551, 1.048, 12.354], [9.963, 10.041, 5.862], [0.976, 9.902, 5.343], [5.645, 8.907, 6.634], [2.952, 1.328, 8.534], [5.769, 0.363, 11.139], [8.906, 2.83, 15.122], [6.188, 6.398, 11.606], [3.578, 7.935, 11.134], [9.513, 0.849, 11.36], [5.211, 3.633, 11.432], [9.793, 5.584, 9.848], [2.338, 2.895, 6.113], [8.13, 0.766, 12.276], [3.559, 6.725, 10.063], [5.842, 3.598, 9.947], [3.351, 7.867, 7.709], [0.69, 3.065, 5.981], [9.98, 10.101, 7.484], [4.397, 5.188, 6.224], [4.977, 10.2, 9.913], [5.936, 9.112, 9.232], [5.479, 5.048, 12.176], [5.934, 4.643, 6.021], [2.359, 10.478, 5.958], [3.961, 5.355, 7.792], [3.424, 9.337, 5.536], [2.252, 0.192, 7.59], [2.692, 1.472, 5.363], [4.458, 0.77, 8.798], [8.807, 7.499, 6.682], [10.143, 7.243, 7.546], [4.354, 6.725, 5.609], [0.23, 8.083, 9.979], [8.333, 3.761, 10.439], [5.968, 2.56, 12.402], [9.003, 0.622, 8.266], [7.481, 0.161, 7.836], [2.097, 8.086, 11.859], [4.037, 5.022, 27.282], [5.187, 3.272, 27.707], [8.314, 8.617, 23.605], [5.728, 3.258, 22.384], [0.362, 6.805, 22.246], [0.529, 10.281, 22.514], [10.436, 3.281, 27.711], [8.925, 3.223, 20.815], [5.932, 9.229, 17.856], [1.619, 3.316, 23.982], [2.744, 3.279, 27.658], [9.946, 5.051, 22.158], [5.507, 5.023, 25.893], [9.482, 3.156, 23.676], [9.518, 10.218, 23.994], [5.506, 8.524, 25.891], [10.433, 10.28, 27.706], [5.654, 10.427, 22.348], [7.991, 10.279, 27.656], [8.033, 8.528, 25.699], [5.508, 1.526, 25.888], [1.843, 8.671, 22.056], [2.742, 10.276, 27.654], [9.702, 1.223, 22.038], [1.893, 4.746, 21.74], [2.786, 1.531, 25.699], [4.881, 8.462, 22.391], [2.784, 8.53, 25.694], [2.814, 7.095, 20.384], [5.184, 10.275, 27.704], [5.181, 6.773, 27.706], [4.5, 1.619, 22.127], [3.133, 5.087, 19.979], [1.372, 10.281, 26.181], [3.083, 1.604, 23.61], [8.035, 5.027, 25.701], [10.432, 6.777, 27.707], [4.165, 10.325, 23.803], [7.99, 6.781, 27.657], [4.12, 6.639, 23.713], [6.625, 3.275, 26.181], [8.354, 1.452, 23.607], [1.375, 3.281, 26.183], [1.723, 10.244, 24.118], [6.768, 7.104, 23.827], [8.036, 1.53, 25.7], [6.899, 10.272, 24.054], [7.994, 3.278, 27.658], [2.921, 4.938, 23.518], [4.034, 8.524, 27.279], [9.285, 8.528, 27.284], [8.485, 4.936, 23.608], [6.621, 6.775, 26.182], [9.288, 5.027, 27.285], [2.74, 6.78, 27.65], [4.04, 1.525, 27.282], [1.608, 6.709, 23.901], [0.284, 3.102, 22.012], [6.623, 10.276, 26.181], [0.256, 8.53, 25.894], [4.206, 3.402, 23.807], [6.966, 3.206, 24.062], [0.368, 7.149, 20.131], [4.473, 5.078, 21.812], [9.288, 1.53, 27.286], [3.178, 8.529, 23.605], [0.258, 1.534, 25.895], [2.786, 5.025, 25.697], [1.37, 6.779, 26.178], [8.97, 5.396, 19.407], [10.241, 4.291, 17.221], [0.256, 5.029, 25.892], [1.848, 2.226, 12.534], [6.905, 5.084, 22.39], [9.779, 6.863, 17.219], [0.859, 3.926, 14.743], [6.608, 7.344, 14.743], [8.443, 8.377, 19.307], [7.599, 6.687, 12.402], [9.392, 4.35, 15.588], [4.366, 1.229, 18.122], [9.732, 8.566, 22.057], [10.312, 5.81, 18.485], [4.218, 10.011, 16.022], [4.363, 7.05, 16.297], [4.29, 0.414, 14.572], [2.186, 1.781, 19.167], [5.118, 7.225, 17.763], [7.928, 2.929, 18.244], [4.582, 5.798, 18.732], [0.743, 2.376, 19.992], [5.051, 7.581, 11.848], [7.686, 2.484, 19.837], [1.83, 8.468, 19.672], [8.099, 0.58, 19.675], [4.676, 10.14, 18.702], [1.72, 1.463, 22.166], [0.202, 9.825, 20.23], [1.332, 8.291, 18.096], [3.289, 10.137, 13.474], [0.68, 1.131, 14.813], [3.76, 8.455, 18.672], [7.01, 1.576, 22.092], [5.38, 10.345, 20.305], [2.616, 10.411, 19.583], [3.327, 3.074, 19.692], [6.128, 3.237, 20.313], [5.986, 0.46, 13.82], [1.644, 2.392, 14.3], [8.515, 8.766, 15.874], [5.612, 6.612, 22.343], [7.513, 9.363, 21.772], [9.357, 6.822, 23.764], [8.834, 9.572, 20.383], [6.077, 7.043, 20.782], [1.778, 1.921, 17.549], [1.58, 5.184, 18.83], [9.206, 6.185, 14.476], [6.847, 6.926, 17.408], [7.937, 7.194, 15.749]]}, "run_times": ["melt and quench of 2 cells with the learned potential PET-MAD, 64 runs (192 atoms): 2,609 to 7,186 s each on 4 vCPUs (AMD EPYC, Intel Xeon).", "r²SCAN relaxation, 127 runs (192 atoms): 134 to 1,825 s each on 16 vCPUs (AMD EPYC, Intel Xeon).", "HSE06 single point, 4 runs (192 atoms): 673 to 874 s each on 16 vCPUs (AMD EPYC)."]}